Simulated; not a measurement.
{"formula": "Cs2CeP2S7", "space_group": "C2", "property": "electric field gradients and quadrupole couplings", "method": {"name": "r²SCAN+rVV10", "program": "dft", "known_error": "In our tests on 74 crystals, none a known magnet or with a U, 83 quadrupole couplings lay typically 10% from the measured ones, but small ones can be far off, and in four salts with nearly degenerate d orbitals Fe's Mössbauer splittings were mostly 1.6 to 3 times too large."}, "notes": ["The gradients are for atoms at rest. Vzz is the tensor's principal value of largest size. A coupling is the size of eQVzz/h, for the isotope's tabulated quadrupole moment Q (Stone, IAEA, INDC(NDS)-0833, 2021). A site's number counts its element's sites in the structure's order.", "Spin–orbit coupling is left out, which can move the gradients at and beside Ce. In our tests it moved some heavy elements' by next to nothing, and Bi's in Bi₂Se₃ by over half.", "The gradients are those of the magnetic state, whose order, uneven filling of the orbitals or slight distortion can give a site a gradient or an asymmetry that the structure's symmetry forbids. Where it makes a site's atoms differ, the largest is given. An NQR line leaves out the hyperfine field of that order, which would split it.", "The remaining notes are on the crystal's structure and ground state.", "r²SCAN leaves the 4f electron of trivalent Ce at the Fermi level, which can make an insulator a metal. A partly filled 4f shell has several states in r²SCAN, and a calculation can end in one that is up to 0.1 eV per atom above the lowest.", "r²SCAN+rVV10 can choose the wrong magnetic order, or give one to a crystal that really has none."], "caution": "Some of these results are doubtful; see the notes after them.", "values": {"sites": {"Cs1": {"Vzz_1e21_V_per_m2": 12.4, "asymmetry": 0.6, "isotope": "133Cs", "quadrupole_coupling_size_MHz": 1.03, "highest_NQR_line_MHz": 0.212}, "Cs2": {"Vzz_1e21_V_per_m2": 3.51, "asymmetry": 0.68, "isotope": "133Cs", "quadrupole_coupling_size_MHz": 0.291, "highest_NQR_line_MHz": 0.059}, "Ce": {"Vzz_1e21_V_per_m2": null}, "P1": {"Vzz_1e21_V_per_m2": 1.26, "asymmetry": 0.9}, "P2": {"Vzz_1e21_V_per_m2": 1.1, "asymmetry": 0.44}, "S1": {"Vzz_1e21_V_per_m2": 18.6, "asymmetry": 0.27, "Vzz_axis": "towards a neighbouring P", "isotope": "33S", "quadrupole_coupling_size_MHz": 31.3, "highest_NQR_line_MHz": 15.8}, "S2": {"Vzz_1e21_V_per_m2": 17.4, "asymmetry": 0.12, "Vzz_axis": "towards a neighbouring P", "isotope": "33S", "quadrupole_coupling_size_MHz": 29.3, "highest_NQR_line_MHz": 14.7}, "S3": {"Vzz_1e21_V_per_m2": 17.7, "asymmetry": 0.18, "Vzz_axis": "towards a neighbouring P", "isotope": "33S", "quadrupole_coupling_size_MHz": 29.7, "highest_NQR_line_MHz": 14.9}, "S4": {"Vzz_1e21_V_per_m2": 18.5, "asymmetry": 0.21, "Vzz_axis": "towards a neighbouring P", "isotope": "33S", "quadrupole_coupling_size_MHz": 31.0, "highest_NQR_line_MHz": 15.6}, "S5": {"Vzz_1e21_V_per_m2": 17.7, "asymmetry": 0.13, "Vzz_axis": "towards a neighbouring P", "isotope": "33S", "quadrupole_coupling_size_MHz": 29.7, "highest_NQR_line_MHz": 14.9}, "S6": {"Vzz_1e21_V_per_m2": 17.8, "asymmetry": 0.23, "Vzz_axis": "towards a neighbouring P", "isotope": "33S", "quadrupole_coupling_size_MHz": 29.9, "highest_NQR_line_MHz": 15.1}, "S7": {"Vzz_1e21_V_per_m2": 16.5, "asymmetry": 0.19, "Vzz_axis": "towards a neighbouring P", "isotope": "33S", "quadrupole_coupling_size_MHz": 27.7, "highest_NQR_line_MHz": 14.0}}}, "structure": {"cell": {"a": 22.886, "b": 6.891, "c": 9.151, "beta": 101.02}, "sites": [["Cs", "4c", 0.0252, -0.0027, 0.2498], ["Cs", "4c", 0.1979, 1, 0.8659], ["Ce", "4c", 0.1567, 0.515, 0.4513], ["P", "4c", 0.0303, 0.4969, 0.6102], ["P", "4c", 0.2028, 0.9749, 0.2831], ["S", "4c", 0.023, 0.4968, 0.2393], ["S", "4c", 0.0803, 0.7407, 0.6051], ["S", "4c", 0.0818, 0.2585, 0.6006], ["S", "4c", 0.1576, 0.224, 0.2141], ["S", "4c", 0.1574, 0.7423, 0.1785], ["S", "4c", 0.214, 0.4925, 0.7636], ["S", "4c", 0.2123, 0.9237, 0.508]], "relaxed_in": "r²SCAN+rVV10", "starting_structure": "a guess, made by putting other elements into another crystal's structure, and relaxing or resizing it with learned potentials"}, "ground_state": {"method": "r²SCAN+rVV10", "program": "dft", "energy_above_hull_meV_per_atom": 3, "magnetic_order": "ferromagnetic", "kind_of_order_is_decided_in_this_method": false}, "notes_on_the_results": {"notes": ["In 10²¹ V/m², Vzz comes out as −8.23 (asymmetry 0.17) at Ce. That isn't given as a value, since the f shell may be partly filled, and this calculation can't be relied on for which of its orbitals are filled.", "By Löwdin's projections, S1's p orbital along the axis of Vzz holds 1.17 electrons, and the two across it 1.70 each on average; S4's p orbital along the axis of Vzz holds 1.19 electrons, and the two across it 1.71 each on average; S6's p orbital along the axis of Vzz holds 1.18 electrons, and the two across it 1.68 each on average. These counts move charge from anions to cations, so they compare only between sites with like neighbours, and to about 0.03 electron. In our tests such counts followed large changes of a gradient, but not always those of about 10%.", "Where the asymmetry is near 1, Vzz's sign and axis say little.", "The remaining notes are on the crystal's structure and ground state.", "The magnetic order is undecided, since the lowest states are too close to rank with confidence.", "Beside the open 4f shell of trivalent Ce, the gap in r²SCAN+rVV10 usually opens at the 4f levels, and one of this size was typically a third of HSE06's in our tests."]}, "run_times": {"this_property": ["r²SCAN+rVV10 single point with electric field gradients (24 atoms, 72 k-points, spin-polarised): 11 min on 16 vCPUs (Intel Xeon).", "r²SCAN+rVV10 single point (24 atoms, 72 k-points, spin-polarised): 21 min on 16 vCPUs (Intel Xeon).", "Together these used 8.6 vCPU-hours."]}}